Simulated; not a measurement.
{"formula": "Cs2NbI2Br4", "space_group": "I4/mmm", "property": "relaxed structure and formation energy", "method": {"name": "r²SCAN+rVV10", "program": "dft"}, "notes": ["A learned potential took the relaxation's first steps, and DFT finished it. No distortion of lower symmetry was looked for, except any that an order of spins or orbitals brings, so the crystal may be unstable against one.", "The values with spin–orbit coupling rest on a further run, with no atom moved and the spins started along c. All the others leave it out.", "The hull is built from a list of measured and predicted phases of these elements, in the same method. Most of those were relaxed by a learned potential and then loosely by DFT, which in a few left the potential's cell as it was.", "In our tests the cohesive energies of 22 transition metals missed by 0.4 eV per atom on average, and a compound carries its elements' errors in proportion.", "The formation energy is relative to bcc Cs, bcc Nb, solid I₂ and solid Br₂.", "Our list of phases has no other structure of this formula, so none was compared.", "Without a U, the gap in r²SCAN+rVV10 of a compound with moments on an open d shell can be several times too narrow.", "r²SCAN+rVV10 can choose the wrong magnetic order, or give one to a crystal that really has none."], "caution": "Some of these results are doubtful; see the notes after them.", "values": {"formation_energy_eV_per_atom": -1.447, "energy_above_hull_meV_per_atom": 4, "cohesive_energy_eV_per_atom": 3.35, "band_gap_eV": 0.12, "gap_is_direct": false, "least_direct_gap_eV": 0.19, "density_g_per_cm3": 4.64, "volume_Å3_per_atom": 37.04, "magnetic_order": "ferromagnetic", "kind_of_order_is_decided_in_this_method": false, "net_moment_μB_per_formula_unit": 1.0, "formation_energy_with_spin_orbit_eV_per_atom": -1.441, "band_gap_with_spin_orbit_eV": 0.12, "dimensions_of_bonding": 3, "is_polar": false, "nearest_neighbours_Å": {"Nb–Br": 2.58, "Nb–I": 2.82, "Cs–Br": 3.89}, "neighbours": {"Cs": "8 Br at 3.89 Å and 4 I at 3.90 Å [CsBr₈I₄ cuboctahedron]", "Nb": "4 Br at 2.58 Å and 2 I at 2.82 Å [NbBr₄I₂ octahedron]", "I": "1 Nb at 2.82 Å and 4 Cs at 3.90 Å", "Br": "1 Nb at 2.58 Å and 4 Cs at 3.89 Å"}, "lowest_mixture_of_other_formulas": [{"formula": "Cs2NbBr6", "space_group": "Fm-3m", "share_of_atoms": 0.667, "formation_energy_eV_per_atom": -1.593, "structure_is_from": "Alexandria"}, {"formula": "Cs2NbI6", "space_group": "I4/mmm", "share_of_atoms": 0.333, "formation_energy_eV_per_atom": -1.168, "structure_is_from": "Alexandria"}], "energy_above_that_mixture_meV_per_atom": 4}, "structure": {"cell": {"a": 7.789, "c": 10.99}, "sites": [["Cs", "4d", 0, 0.5, 0.25], ["Nb", "2a", 0, 0, 0], ["I", "4e", 0, 0, 0.2569], ["Br", "8h", 0.2339, 0.2339, 0]], "relaxed_in": "r²SCAN+rVV10", "before_relaxation": {"source": "a calculated one from the Alexandria database", "space_group": "I4/mmm", "cell": {"a": 8.058, "c": 11.327}, "sites": [["Cs", "4d", 0, 0.5, 0.25], ["Nb", "2a", 0, 0, 0], ["I", "4e", 0, 0, 0.2509], ["Br", "8h", 0.2279, 0.2279, 0]]}}, "notes_on_the_results": {"notes": ["The relaxed crystal is itself among the listed phases, one from Alexandria.", "The magnetic order is undecided, since the lowest states are too close to rank with confidence.", "A distortion to a lower symmetry shifts atoms by up to 0.01 Å, which is averaged out in the structure that is given.", "The band gap is indirect, from the zone-boundary point k = (0, 0, 1) to Γ. Both edges of the gap belong to the majority spin. The least direct gap within one spin lies at the zone-boundary point k = (0, 0, 1). Here k is in the reciprocal axes of the conventional cell.", "Spin–orbit coupling changes the gap by at most a third, and on average narrows the direct gaps by under a third of the least one, so the bands are taken not to be inverted by it."], "on_the_method": {"known_error": "On compounds with a large volume per atom in our tests, it missed measured formation enthalpies by 0.06 eV per atom and volumes by 1.7% on average. Its competing phases and elements may have used any of our builds. Put on one zero, their energies agreed within 0.13 meV per atom in nine of ten, but about one magnetic run in fifty ended in another state."}}, "run_times": {"relaxation_and_ground_state": ["The learned potential PET-MAD, first guess at the structure, which DFT may not use (9 atoms): 12 s on 4 vCPUs (AMD EPYC).", "r²SCAN+rVV10 single point, 8 runs (9 atoms): from 15 s (4×4×4 k-mesh, spin-polarised, light settings) to 47 s (75 k-points, spin-polarised, light settings) on 4 vCPUs (Intel Xeon), summing to 3.6 min.", "r²SCAN+rVV10 single point, 5 runs (18 atoms, spin-polarised): from 7 s (36 k-points, light settings) to 20 s (32 k-points, light settings) on 16 vCPUs, summing to 66 s.", "r²SCAN+rVV10 relaxation, 7 runs (spin-polarised): from 11 s (9 atoms, 7×7×7 k-mesh, 2 steps) to 27 s (18 atoms, 30 k-points, 6 steps) on 16 vCPUs, summing to 1.8 min.", "r²SCAN+rVV10 single point (18 atoms, 32 k-points, spin-polarised, light settings): 21 s on 16 vCPUs (Intel Xeon).", "r²SCAN+rVV10 single point with band energies, 3 runs (9 atoms, 5×5×5 k-mesh, spin-polarised): from 9 s (bands at 15 k-points) to 19 s (bands at 17 k-points) on 16 vCPUs, summing to 39 s.", "r²SCAN+rVV10 single point with band energies (9 atoms, 48 k-points, bands at 12 k-points, spin-polarised): 23 s on 4 vCPUs (Intel Xeon).", "r²SCAN+rVV10+SOC single point with band energies, 2 runs (9 atoms, 48 k-points): 11 s (bands at 12 k-points) and 12 s (with a search for the band edges over many further k-points) on 16 vCPUs (AMD EPYC).", "Together these used 84 vCPU-minutes."]}}